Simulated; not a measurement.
{"material": "amorphous SiO₂", "defect": "interstitial Ag", "method": "These results are calculated by density functional theory, in the hybrid HSE06 unless a key names another functional. The film is modelled by 6 periodic cells, with no surface, which were chosen from 12 for a low energy, a wide gap and few dangling bonds. First the learned potential PET-MAD-S 1.6 quenched them from the melt at about 80 K/ps, with springs to keep hot anions from pairing. r²SCAN then aged each by keeping whichever of over 100 local disturbances lowered it, and r²SCAN+rVV10 relaxed it to zero stress. Plain r²SCAN then relaxed its atoms once more. Each site is a random hollow of a cell. The film only relaxes about the defect, and isn't melted or annealed with it, so an impurity that was there during growth may be bonded otherwise. The search can move the defect by a bond or more, and to another place at each charge. Our plane-wave PAW DFT code relaxed each charge at fixed volume and spin, first in r²SCAN (500 eV) from distorted starts and from the neighbouring charges' structures, and then in HSE06 (450 eV) from the best of those, at the k-point (¼, ¼, ¼), with Γ too for the band edges. Spin–orbit coupling and zero-point motion are left out. Charged cells have Kumagai and Oba's correction, and vertical levels that of Gake et al., both in our own code, with the film's dielectric constants from perturbation theory in r²SCAN, at Γ in one to three of its cells.", "known_error": "In our tests, mostly on vacancies, H and main-group guests in oxides and nitrides, a site's thermodynamic level in HSE06 moved by 0.05 eV in VASP at the same structures (root mean square), by 0.2 in a cell four times as large, and by 0.2 with 60% more starts, which moved a mean of six sites by 0.1. Most hardly moved, and a few by 1 eV or more. Those starts moved HSE06's vertical levels by 0.4 eV, and formation energies in both HSE06 and r²SCAN by 0.2, apart from two sites in Si₃N₄. Where we compared them, HSE06's gaps of such cells lay from about 1.5 eV under measured ones (SiO₂ and AlN) to about 1 over (Nb₂O₅), so whether a level near an edge is in a real film's gap isn't settled.", "check_against_measurements": "In HSE06, eleven vertical levels in amorphous oxides were 0.9 eV from measured absorption, photoemission and detrapping energies (root mean square), which misses our bar of 0.6, though an absorption also has the attraction that these leave out. The error in a change was 1.2 eV, against 2.1 for predicting none. HSE06's thermodynamic levels in two silicate glasses failed against redox potentials in melts: under 80% of pairs were in order, and changes were worse than predicting none. A melt compensates each charge and these cells don't, and the errors follow the defect's charge, by about 1 eV for each unit.", "warnings": ["Some of these results are doubtful; see the notes after them."], "definitions": "A level is the Fermi level at which two relaxed charges are equal in energy, whatever barrier lies between them. A vertical level keeps the atoms of its first charge, and has no attraction between electron and hole. Each method's edges are its own highest filled and lowest empty levels of the same cell with nothing added. They can be tail states, and they and the film's own traps can lie on the miscoordinated atoms that a fast quench leaves. U is the level at which a charge gains an electron less that at which it loses one. It is given only at sites where every carrier is on or beside the defect, and the spin on the Ag changes in both steps with no bond between anions made or broken, so its mean needn't be the difference of the mean levels. A carrier counts as spread if under about half of it lies in a sphere of 15 atoms' volume. So small a cell can't hold a shallow, hydrogen-like state. A state with no unpaired electron is spin-restricted. Each method has its own state of each charge, which is the lowest that it found, except that one with a spread carrier has to be 0.7 eV lower to count, and one with a carrier trapped elsewhere 0.5 eV. Charges that weren't tried can be lower, as the film itself can trap further carriers. A bond is any contact within 0.45 Å of the covalent radii's sum that no third atom bridges at over 80°. Formation energies have the Fermi level at the method's own valence edge, and exchange atoms with fcc Ag. They leave out what the glass itself gained, where undoing the defect shows a gain. If the Ag held all the change, its formal valence would be the charge. An atom's spin or share is that in its Voronoi cell.", "charges_tried": ["+2", "+1", "0", "−1"], "charges_left_out_as_too_large_for_the_cell": ["+3"], "site": "2 of 6", "place_angstrom": [1.73, 7.01, 1.19], "the_host_cells_atoms_by_number_of_bonds_in_r2scan": {"O": {"2": 72}, "Si": {"4": 36}}, "structure_before_relaxing_made_from_the_r2scan_host": {"lattice_angstrom": [[11.727, 0.015, -0.007], [0.015, 11.403, 0.171], [-0.007, 0.171, 11.573]], "positions_angstrom": {"O1": [3.82, 2.45, 1.67], "O2": [4.86, 1.62, 11.24], "O3": [5.85, 9.45, 1.54], "O4": [7.17, 10.68, 3.38], "O5": [0.85, 3.22, 7.81], "O6": [8.36, 8.76, 2.03], "O7": [6.43, 3.31, 5.99], "O8": [9.11, 4.17, 11.43], "O9": [11.18, 3.27, 10.03], "O10": [3.22, 9.47, 1.35], "O11": [8.32, 3.77, 4.19], "O12": [1.16, 5.36, 11.24], "O13": [7.91, 1.78, 7.53], "O14": [8.79, 6.46, 0.84], "O15": [11.63, 5.28, 2.88], "O16": [5.78, 6.83, 11.23], "O17": [3.09, 5.37, 9.44], "O18": [7.32, 2.04, 10.7], "O19": [3.64, 5.29, 0.4], "O20": [8.17, 5.28, 6.36], "O21": [9.35, 11.15, 6.89], "O22": [2.46, 0.52, 0.26], "O23": [4.16, 6.84, 4.23], "O24": [1.59, 3.27, 2.78], "O25": [9.71, 1.6, 11.51], "O26": [4.35, 0.02, 2.32], "O27": [10.11, 4.2, 7.78], "O28": [1.82, 3.36, 5.32], "O29": [9.74, 2.1, 5.67], "O30": [3.39, 2.97, 7.4], "O31": [10.5, 1.63, 8.13], "O32": [2.71, 7.66, 7.98], "O33": [7.91, 6.12, 9.99], "O34": [2.26, 5.29, 6.94], "O35": [10.15, 9.5, 11.03], "O36": [11.37, 3.28, 1.02], "O37": [10.45, 6.17, 10.46], "O38": [9.48, 6.71, 3.33], "O39": [6.07, 1.78, 3.05], "O40": [0.41, 8.67, 6.94], "O41": [2.91, 10.07, 10.35], "O42": [8.49, 11.21, 10.05], "O43": [2.39, 10.21, 7.74], "O44": [5.48, 5.63, 2.1], "O45": [10.49, 5.0, 5.21], "O46": [3.56, 0.79, 8.89], "O47": [9.61, 8.83, 5.98], "O48": [8.69, 1.38, 3.32], "O49": [3.83, 4.37, 3.79], "O50": [10.86, 8.05, 1.54], "O51": [5.88, 4.16, 11.47], "O52": [2.65, 8.63, 5.55], "O53": [0.72, 6.24, 8.84], "O54": [0.58, 7.9, 10.9], "O55": [0.8, 9.96, 0.5], "O56": [4.88, 9.89, 8.46], "O57": [7.2, 9.56, 7.13], "O58": [11.51, 7.32, 4.8], "O59": [6.25, 5.4, 4.52], "O60": [7.83, 11.16, 0.94], "O61": [7.63, 8.71, 10.56], "O62": [7.03, 0.81, 5.27], "O63": [10.34, 6.71, 7.13], "O64": [10.8, 2.86, 3.47], "O65": [5.33, 1.24, 7.14], "O66": [3.54, 1.84, 4.09], "O67": [5.32, 2.93, 9.14], "O68": [4.46, 9.29, 3.81], "O69": [5.12, 8.33, 6.26], "O70": [9.31, 9.15, 8.58], "O71": [6.15, 7.63, 8.66], "O72": [2.7, 3.19, 10.94], "Si73": [8.33, 0.85, 11.11], "Si74": [0.28, 6.41, 10.38], "Si75": [0.06, 3.68, 2.53], "Si76": [5.88, 2.74, 10.65], "Si77": [4.47, 9.85, 2.3], "Si78": [10.8, 6.07, 4.03], "Si79": [5.82, 8.86, 7.63], "Si80": [11.47, 8.79, 0.22], "Si81": [9.37, 1.3, 7.03], "Si82": [6.67, 1.8, 6.49], "Si83": [3.46, 10.57, 8.91], "Si84": [10.33, 3.1, 11.4], "Si85": [8.88, 9.63, 10.06], "Si86": [6.84, 7.34, 10.1], "Si87": [11.11, 3.1, 8.43], "Si88": [3.4, 1.83, 0.23], "Si89": [8.82, 9.66, 7.13], "Si90": [2.02, 8.8, 7.04], "Si91": [7.33, 9.98, 1.93], "Si92": [4.92, 5.55, 3.63], "Si93": [2.36, 10.31, 0.25], "Si94": [4.12, 8.26, 4.99], "Si95": [10.93, 7.91, 6.2], "Si96": [4.49, 1.52, 2.82], "Si97": [7.23, 0.81, 3.68], "Si98": [7.3, 4.45, 5.26], "Si99": [9.41, 2.56, 4.17], "Si100": [9.04, 5.75, 11.09], "Si101": [2.69, 3.24, 3.97], "Si102": [2.24, 6.15, 8.3], "Si103": [2.64, 4.81, 10.9], "Si104": [4.38, 2.0, 8.19], "Si105": [9.36, 7.51, 1.93], "Si106": [5.25, 5.38, 0.51], "Si107": [9.77, 5.28, 6.65], "Si108": [2.07, 3.68, 6.87], "Ag109": [1.73, 7.01, 1.19]}}, "gap_in_hse06_ev": 7.51, "gap_in_r2scan_ev": 6.36, "levels": [{"charges": "+2/+1", "above_valence_edge_in_hse06_ev": -0.9, "below_conduction_edge_in_hse06_ev": 8.41, "notes_on_hse06": ["Here it lies below the valence edge, so charge +2 is at best metastable."]}, {"charges": "+1/0", "above_valence_edge_in_hse06_ev": 5.01, "below_conduction_edge_in_hse06_ev": 2.5, "above_valence_edge_in_r2scan_ev": 4.14}, {"charges": "0/−1", "above_valence_edge_in_hse06_ev": 6.2, "below_conduction_edge_in_hse06_ev": 1.31, "above_valence_edge_in_r2scan_ev": 5.2}], "vertical_levels": [{"from_charge": "+2", "to_charge": "+1", "above_valence_edge_in_hse06_ev": 0.17, "below_conduction_edge_in_hse06_ev": 7.34}, {"from_charge": "+1", "to_charge": "0", "above_valence_edge_in_hse06_ev": 6.66, "below_conduction_edge_in_hse06_ev": 0.85}, {"from_charge": "0", "to_charge": "+1", "above_valence_edge_in_hse06_ev": 4.1, "below_conduction_edge_in_hse06_ev": 3.42}, {"from_charge": "0", "to_charge": "−1", "above_valence_edge_in_hse06_ev": 7.51, "below_conduction_edge_in_hse06_ev": 0.0, "notes_on_hse06": ["Here it lies within the conduction band."]}, {"from_charge": "−1", "to_charge": "0", "above_valence_edge_in_hse06_ev": 4.38, "below_conduction_edge_in_hse06_ev": 3.13}], "u_by_charge_in_hse06_ev": {"+1": 5.91, "0": 1.19}, "states_in_hse06": [{"charge": "+2", "unpaired_electrons": 1, "carriers": "on or beside the defect", "correction_included_in_hse06_ev": 2.22, "bonds_of_the_added_Ag": "O at 2.19, O at 2.21, O at 2.49 Å", "atoms_with_most_spin": [{"atom": "Ag109", "spin": 0.5}, {"atom": "O19", "spin": 0.16, "from_the_added_atom_angstrom": 2.2, "bonds": "Si at 1.68, Si at 1.69, Ag at 2.19 Å"}, {"atom": "O41", "spin": 0.1, "from_the_added_atom_angstrom": 2.2, "bonds": "Si at 1.70, Si at 1.72, Ag at 2.21 Å"}], "unpaired_electrons_tried_in_either_method": [1], "starts": {"HSE06": 3, "r²SCAN": 19}, "failed_starts_in_either_method": {"It passed its time limit.": 1}, "largest_force_ev_per_angstrom": 0.014, "relaxed_positions_of_atoms_that_moved_over_0.15_angstrom": {"O19": [3.62, 5.58, 0.2], "O30": [3.26, 2.94, 7.58], "O35": [10.3, 9.43, 10.89], "O37": [10.44, 6.29, 10.55], "O41": [3.07, 9.89, 10.38], "O54": [0.77, 7.84, 10.96], "Ag109": [3.41, 7.62, -0.56]}}, {"charge": "+1", "unpaired_electrons": 0, "carriers": "on or beside the defect", "lowest_of_the_charges_tried_at_fermi_levels": "below 5.01 eV", "formation_energy_in_r2scan_ev": -1.36, "correction_included_in_hse06_ev": 0.67, "bonds_of_the_added_Ag": "O at 2.36, O at 2.40 Å", "unpaired_electrons_tried_in_either_method": [0, 2], "starts": {"HSE06": 1, "r²SCAN": 15}, "largest_force_ev_per_angstrom": 0.009, "relaxed_positions_of_atoms_that_moved_over_0.15_angstrom": {"Ag109": [3.69, 7.77, -0.61]}}, {"charge": "0", "unpaired_electrons": 1, "carriers": "on or beside the defect", "lowest_of_the_charges_tried_at_fermi_levels": "above 5.01 eV and below 6.20 eV", "formation_energy_in_r2scan_ev": 2.78, "bonds_of_the_added_Ag": "none", "atoms_with_most_spin": [{"atom": "Ag109", "spin": 0.62}], "unpaired_electrons_tried_in_either_method": [1], "starts": {"HSE06": 1, "r²SCAN": 23}, "largest_force_ev_per_angstrom": 0.025, "relaxed_positions_of_atoms_that_moved_over_0.15_angstrom": {"Ag109": [2.01, 7.11, 2.36]}}, {"charge": "−1", "unpaired_electrons": 0, "carriers": "on or beside the defect", "lowest_of_the_charges_tried_at_fermi_levels": "above 6.20 eV", "formation_energy_in_r2scan_ev": 7.98, "correction_included_in_hse06_ev": 0.15, "bonds_of_the_added_Ag": "Si at 2.46 Å", "other_minima": [{"uncorrected_energy_over_this_in_hse06_ev": 0.27, "unpaired_electrons": 0}], "unpaired_electrons_tried_in_either_method": [0], "starts": {"HSE06": 2, "r²SCAN": 21}, "largest_force_ev_per_angstrom": 0.028, "relaxed_positions_of_atoms_that_moved_over_0.15_angstrom": {"O5": [1.05, 3.2, 7.87], "O7": [6.66, 3.3, 5.92], "O11": [8.51, 3.67, 4.06], "O13": [8.08, 1.81, 7.52], "O15": [11.09, 4.94, 2.52], "O20": [8.43, 5.26, 6.13], "O23": [4.28, 6.73, 4.38], "O25": [9.69, 1.53, 11.33], "O27": [10.33, 4.15, 7.52], "O29": [9.81, 1.95, 5.56], "O30": [3.55, 3.01, 7.29], "O31": [10.7, 1.61, 8.0], "O35": [10.18, 9.67, 10.91], "O36": [11.5, 2.92, 0.87], "O38": [9.73, 6.83, 3.33], "O42": [8.3, 11.16, 10.02], "O45": [10.87, 5.09, 5.05], "O50": [10.79, 8.15, 1.38], "O58": [11.55, 7.52, 4.82], "O59": [6.41, 5.29, 4.4], "O64": [10.92, 2.47, 3.34], "O65": [5.5, 1.29, 7.17], "O68": [4.4, 9.15, 3.77], "Si75": [-0.01, 3.48, 2.39], "Si78": [11.24, 6.17, 3.77], "Si82": [6.84, 1.82, 6.49], "Si87": [11.24, 3.1, 8.32], "Si98": [7.53, 4.41, 5.11], "Si99": [9.51, 2.39, 4.05], "Si107": [10.04, 5.29, 6.41], "Ag109": [1.71, 6.72, 2.82]}}], "notes_on_the_results": {"warnings": ["HSE06 often shares a hole between two O in silica, as at five of our six sites of Al there, where spin resonance finds it on one."]}}